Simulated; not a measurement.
{"formula": "Fe2TiO5", "space_group": "Cmcm", "property": "electric field gradients and quadrupole couplings", "method": {"name": "r²SCAN+U (U = 2.5 eV on Fe and 1.4 eV on Ti)", "program": "dft", "known_error": "In our tests on 74 crystals, none a known magnet or with a U, 83 quadrupole couplings lay typically 10% from the measured ones, but small ones can be far off, and in four salts with nearly degenerate d orbitals Fe's Mössbauer splittings were mostly 1.6 to 3 times too large."}, "notes": ["The gradients are for atoms at rest. Vzz is the tensor's principal value of largest size. A coupling is the size of eQVzz/h, for the isotope's tabulated quadrupole moment Q (Stone, IAEA, INDC(NDS)-0833, 2021). A site's number counts its element's sites in the structure's order.", "The gradients are those of the magnetic state, whose order, uneven filling of the orbitals or slight distortion can give a site a gradient or an asymmetry that the structure's symmetry forbids. Where it makes a site's atoms differ, the largest is given. An NQR line leaves out the hyperfine field of that order, which would split it.", "The remaining notes are on the crystal's structure and ground state.", "A real form can lie above another if it is made at high pressure or temperature. DFT can also misrank two forms, as r²SCAN puts rutile above anatase, and hcp Co above bcc.", "In our tests on oxides, the gap in r²SCAN with a U missed measured ones by 0.5 eV on average, and was about as often too wide as too narrow.", "r²SCAN+U can choose the wrong magnetic order, or give one to a crystal that really has none."], "caution": "Some of these results are doubtful; see the notes after them.", "values": {"sites": {"Fe": {"Vzz_1e21_V_per_m2": 4.44, "asymmetry": 0.92}, "Ti": {"Vzz_1e21_V_per_m2": 2.26, "asymmetry": 0.79, "Vzz_axis": "along a", "isotope": "49Ti", "quadrupole_coupling_size_MHz": 13.5, "highest_NQR_line_MHz": 2.7}, "O1": {"Vzz_1e21_V_per_m2": -1.58, "asymmetry": 0.81, "isotope": "17O", "quadrupole_coupling_size_MHz": 0.979, "highest_NQR_line_MHz": 0.267}, "O2": {"Vzz_1e21_V_per_m2": -1.67, "asymmetry": 0.76, "isotope": "17O", "quadrupole_coupling_size_MHz": 1.03, "highest_NQR_line_MHz": 0.284}, "O3": {"Vzz_1e21_V_per_m2": 2.87, "asymmetry": 0.38, "isotope": "17O", "quadrupole_coupling_size_MHz": 1.78, "highest_NQR_line_MHz": 0.519}}}, "structure": {"cell": {"a": 3.734, "b": 9.875, "c": 9.945}, "sites": [["Fe", "8f", 0, 0.14, 0.0623], ["Ti", "4c", 0, 0.8191, 0.25], ["O", "4c", 0, 0.2527, 0.25], ["O", "8f", 0, 0.0474, 0.6188], ["O", "8f", 0, 0.3064, 0.5783]], "relaxed_in": "r²SCAN+U (U = 2.5 eV on Fe and 1.4 eV on Ti)", "starting_structure": "a calculated one from the Materials Project"}, "ground_state": {"method": "r²SCAN+U", "program": "dft", "energy_above_hull_meV_per_atom": 28, "magnetic_order": "antiferromagnetic"}, "notes_on_the_results": {"notes": ["Where the asymmetry is near 1, Vzz's sign and axis say little.", "The remaining notes are on the crystal's structure and ground state.", "Another structure of this formula, one from the Materials Project in space group Cmc2_1, lies 9 meV per atom below the crystal."]}, "run_times": {"this_property": ["r²SCAN+U single point with electric field gradients (32 atoms, 120 k-points, spin-polarised): 32 s on 16 vCPUs (AMD EPYC)."]}}